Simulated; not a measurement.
{"formula": "Mg2In3TiS8", "space_group": "R-3m", "property": "dielectric response", "method": {"name": "r²SCAN finite displacements for the vibrations and the Born charges, by forces and Berry phases, and HSE06 perturbation theory for the electronic permittivity, at 0 K, in its magnetic order", "program": "dft", "known_error": "In our tests of this method on magnetic insulators in which HSE06 gave a value, most of them with a U, the electronic permittivity was typically 5% from the measured one (12 crystals, whose mean errors reached 10%), and the static one typically 7% (15, many measured at room temperature, whose mean errors reached 21%)."}, "notes": ["Perturbation theory here doesn't take r²SCAN with spin, so the electronic permittivity is HSE06's, on the same structure.", "The indices and the reflectance, at normal incidence, hold well below the gap and above the vibrations, and the polarisability is by Clausius and Mossotti's relation. A single permittivity is a mean over directions, and the single index and the reflectance follow from the mean electronic permittivity. The principal indices are listed lowest first, and the birefringence is their spread.", "Tensors have x along a and y in the plane of a and b, and a Born tensor is that of the atom at its site's listed position, with a row for each direction of the field. An element's sites are numbered in the structure's order.", "The listed frequencies are harmonic, at Γ and transverse, with each degenerate set given once. Stability away from Γ wasn't calculated.", "The remaining notes are on the crystal's structure and ground state.", "r²SCAN can choose the wrong magnetic order, or give one to a crystal that really has none."], "caution": "Some of these results are doubtful; see the notes after them.", "values": {"static_permittivity": 11.9, "electronic_permittivity": 5.72, "ionic_permittivity": 6.13, "refractive_index": 2.39, "principal_refractive_indices": [2.365, 2.365, 2.446], "birefringence": 0.081, "reflectance_below_the_gap": 0.168, "electronic_polarisability_Å3_per_formula_unit": 44.8, "static_permittivity_tensor": [[11.4, 0, 0], [0, 11.4, 0], [0, 0, 12.8]], "electronic_permittivity_tensor": [[5.59, 0, 0], [0, 5.59, 0], [0, 0, 5.98]], "born_charges_e": [{"site": "Mg", "mean": 2.32, "tensor": [[2.41, 0, 0], [0, 2.41, 0], [0, 0, 2.13]]}, {"site": "In", "mean": 3.36, "tensor": [[2.38, 0, 0], [0, 4.36, -0.75], [0, -0.75, 3.33]]}, {"site": "Ti", "mean": 3.19, "tensor": [[2.64, 0, 0], [0, 2.64, 0], [0, 0, 4.28]]}, {"site": "S1", "mean": -2.16, "tensor": [[-2.04, 0, 0], [0, -2.04, 0], [0, 0, -2.4]]}, {"site": "S2", "mean": -2.26, "tensor": [[-2.32, 0.13, -0.21], [0.13, -2.18, 0.12], [-0.08, 0.05, -2.29]]}], "infrared_active_frequencies_cm-1": [67, 96, 100, 114, 192, 213, 224, 224, 267, 272, 283, 331, 339, 352], "permittivity_that_each_adds": [0.0, 0.04, 0.12, 0.0, 1.07, 2.18, 0.61, 0.39, 0.08, 0.58, 0.02, 0.15, 0.81, 0.08], "other_optical_frequencies_cm-1": [53, 146, 167, 176, 181, 189, 222, 270, 271, 333, 338, 357], "highest_polar_longitudinal_frequency_cm-1": 392}, "structure": {"cell": {"a": 7.609, "c": 18.368}, "sites": [["Mg", "6c", 0, 0, 0.3759], ["In", "9d", 0.5, 0, 0.5], ["Ti", "3a", 0, 0, 0], ["S", "6c", 0, 0, 0.2423], ["S", "18h", 0.1546, 0.8454, 0.0815]], "relaxed_in": "r²SCAN", "starting_structure": "a calculated one from the Materials Project"}, "ground_state": {"method": "r²SCAN", "program": "dft", "energy_above_hull_meV_per_atom": 33, "magnetic_order": "ferromagnetic", "kind_of_order_is_decided_in_this_method": false}, "notes_on_the_results": {"notes": ["Of the 6.13 that the ions add to the mean permittivity, 2.18 comes from the vibration at 213 cm⁻¹ (kinetic energy 71% S and 19% In), 1.07 from that at 192 cm⁻¹ (54% In and 42% S) and 0.81 from that at 339 cm⁻¹ (63% S and 30% Mg). The lowest vibration that adds 0.1 or more is at 100 cm⁻¹ (58% In, 30% Ti and 12% S), and adds 0.12. The polar vibrations' mean frequency, weighted by what each adds and taken over inverse squares, is 219 cm⁻¹.", "The lowest optical vibration's kinetic energy is 89% In and 11% S, and the highest one's 96% S.", "Where the gap without exact exchange is narrow or closed, as it is here, HSE06's electronic permittivity can be far off.", "The structure's symmetry forbids piezoelectricity.", "For comparison, the crystal was relaxed again and calculated wholly in PBEsol, with a U of 4 eV on Ti. Its volume there is 0.7% smaller. Its gap on the k-mesh is then 1.55 eV. That gives a mean electronic permittivity of 6.45 and a static one of 12.0, with the lowest vibration at 49 cm⁻¹. That relaxation, and any run in PBEsol with phonons or Berry phases, count in this record's times, but not in its values.", "The remaining notes are on the crystal's structure and ground state.", "The magnetic order is undecided, since the lowest states are too close to rank with confidence.", "The gap depends on the order: in r²SCAN and on the same k-points, another state, with opposed spins and no net moment, has a gap that is 0.06 eV wider.", "Without a U, the gap in r²SCAN of a compound with moments on an open d shell can be several times too narrow."]}, "run_times": {"this_property": ["r²SCAN finite-difference Γ-point phonons with their ground state (14 atoms, 5×5×5 k-mesh, spin-polarised): 7.0 min on 16 vCPUs (Intel Xeon).", "r²SCAN single point with Berry-phase polarisation (14 atoms, 5×5×5 k-mesh, spin-polarised): 21 s on 4 vCPUs (Intel Xeon).", "r²SCAN single point with Berry-phase polarisation, 11 runs (14 atoms, 5×5×5 k-mesh, spin-polarised): 15 to 76 s each on 16 vCPUs, summing to 6.5 min.", "HSE06 single point (14 atoms, 3×3×3 k-mesh, spin-polarised): 40 s on 16 vCPUs (Intel Xeon).", "HSE06 DFPT permittivity and Born charges with their ground state (14 atoms, 3×3×3 k-mesh, further k-points of its own for the field's response, spin-polarised): 9.2 min on 32 vCPUs (Intel Xeon).", "PBEsol+U single point, 5 runs (14 atoms, spin-polarised): from 6 s (16 k-points, light settings) to 15 s (5×5×5 k-mesh) on 4 vCPUs (Intel Xeon), summing to 48 s.", "PBEsol+U search for the lowest filling of the orbitals, 2 runs (14 atoms, 2×2×2 k-mesh, spin-polarised, light settings): 7 to 52 s each on 4 vCPUs (Intel Xeon).", "PBEsol+U relaxation (14 atoms, 3×3×3 k-mesh, spin-polarised, 5 steps): 16 s on 4 vCPUs (Intel Xeon).", "PBEsol+U single point with band energies (14 atoms, 5×5×5 k-mesh, bands at 32 k-points, spin-polarised): 6 s on 16 vCPUs (AMD EPYC).", "PBEsol+U single point with band energies (14 atoms, 5×5×5 k-mesh, bands at 3 k-points, spin-polarised): 14 s on 4 vCPUs (Intel Xeon).", "PBEsol+U DFPT Γ-point phonons, permittivity and Born charges with their ground state (14 atoms, 4×4×4 k-mesh, 6×6×6 k-mesh for the field's response in a reduced basis, 8×8×8 k-mesh for the sum of the electric susceptibility, spin-polarised): 12 min on 16 vCPUs (AMD EPYC).", "Together these used 12 vCPU-hours."]}}